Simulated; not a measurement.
{"formula": "C12H8FeN4S2", "space_group": "C2/c", "property": "orbital make-up of the electronic states", "method": {"name": "r²SCAN+rVV10, with Löwdin's projections of the states", "program": "our DFT code", "known_error": "In our tests on 61 crystals, our DFT code and VASP agreed within 0.05 eV on a centre and 1 point on a share nine times in ten, but another choice of orbitals often changes a share by 10 to 60% of itself, and typically moves a centre by 0.1 eV, or by 0.3 for an early metal's d and 0.7 for a metal's p."}, "notes": ["Our DFT code projects the states on free atoms' orbitals, made orthogonal by Löwdin's method, and our own script averages over energy, so counts and shares are approximate.", "A shell's centre is the mean energy of the middle 80% of its filled states, over all its element's atoms, and its marks are the means around their 10% and 90% points. Its count includes its share of the bonds, so a formally empty shell has one too.", "What a shell has below the lowest energy that is counted, as in the 2s bands of N, O and F, is left out, so its count can be short.", "Energies are from the valence-band top, and states are counted down to −12 eV. A shell may have gaps between its marks, so its centre is a mean and needn't be a level. Weight in a distant band can pull a mark far out, and the centre too.", "The shares of the highest filled and the lowest empty state are means over any states that are degenerate with them. Those within 0.3 eV can differ, since a flatter band nearby can outweigh that state.", "The rest of the states lies in shells that aren't named, such as most elements' outer s, or in no orbital, as between the atoms. Most metals' empty p shells aren't projected on, so their neighbours' counts and shares take in part of that weight.", "The remaining notes are on the crystal's structure and ground state.", "The gap in r²SCAN+rVV10 is typically 20 to 30% too narrow, by our tests."], "caution": "The crystal's structure or ground state is in some doubt; see the notes after the results.", "structure": {"cell": {"a": 10.987, "b": 11.119, "c": 10.867, "beta": 113.21}, "sites": [["Fe", "4e", 0, 0.0027, 0.25], ["C", "4e", 0, 0.4362, 0.25], ["C", "4e", 0, 0.5681, 0.25], ["C", "8f", 0.0172, 0.2417, 0.6526], ["C", "8f", 0.0212, 0.3659, 0.651], ["C", "8f", 0.0906, 0.2461, 0.2227], ["C", "8f", 0.0911, 0.3701, 0.2175], ["C", "8f", 0.1473, 0.0003, 0.0648], ["N", "4e", 0, 0.1823, 0.25], ["N", "4e", 0, 0.8221, 0.25], ["N", "8f", 0.1031, 0.0024, 0.1467], ["H", "8f", 0.0284, 0.1907, 0.5731], ["H", "8f", 0.0372, 0.4101, 0.5698], ["H", "8f", 0.1653, 0.1951, 0.2042], ["H", "8f", 0.1663, 0.4141, 0.1928], ["S", "8f", 0.1987, 0.0044, 0.4425]], "relaxed_in": "r²SCAN+rVV10", "starting_structure": "a measured one from the Crystallography Open Database"}, "values": {"filled_shells": {"Fe 3d": {"electrons_per_atom": 6.6, "centre_eV": -1.14, "lower_mark_eV": -5.2, "upper_mark_eV": -0.1}, "C 2p": {"electrons_per_atom": 2.5, "centre_eV": -5.91, "lower_mark_eV": -9.4, "upper_mark_eV": -2.7}, "N 2p": {"electrons_per_atom": 3.4, "centre_eV": -5.58, "lower_mark_eV": -8.6, "upper_mark_eV": -2.6}, "H 1s": {"electrons_per_atom": 0.6, "centre_eV": -7.04, "lower_mark_eV": -9.9, "upper_mark_eV": -4.5}, "S 3p": {"electrons_per_atom": 4.2, "centre_eV": -3.6, "lower_mark_eV": -7.5, "upper_mark_eV": -1.3}}, "shares_within_0.3_eV_of_the_valence_band_top_percent": {"Fe 3d": 71, "S 3p": 17, "C 2p": 6, "N 2p": 5, "the rest": 1}, "shares_within_0.3_eV_of_the_conduction_band_bottom_percent": {"C 2p": 62, "N 2p": 26, "Fe 3d": 7, "S 3p": 1, "the rest": 4}, "shares_of_the_highest_filled_state_percent": {"Fe 3d": 71, "S 3p": 19, "N 2p": 5, "C 2p": 5, "the rest": 1}, "shares_of_the_lowest_empty_state_percent": {"C 2p": 63, "N 2p": 27, "Fe 3d": 5, "S 3p": 1, "the rest": 4}}, "ground_state": {"method": "r²SCAN+rVV10", "program": "our DFT code", "energy_above_hull_meV_per_atom": 249, "magnetic_order": "none"}, "notes_on_the_results": {"notes": ["The remaining notes are on the crystal's structure and ground state.", "Its volume ends 11% smaller than in the measured structure from which it began. The calculation leaves out thermal and zero-point expansion.", "An atom of Fe has a shortest bond of 1.88 Å, against 2.11 in the starting structure. So it may have ended in a lower spin state than the real crystal's, and then the structure, moments and gap aren't the real one's."]}, "run_times": {"this_property": ["Our DFT code, r²SCAN+rVV10 single point with density of states (54 atoms, 48 k-points, 384-point k-mesh for the density of states): 1.8 min on 16 vCPUs (AMD EPYC)."]}}